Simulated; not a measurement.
{"formula": "KC3O3", "space_group": "Fddd", "property": "large polarons", "method": {"name": "r²SCAN, by Fröhlich's model and Feynman's solution of it, from the band masses, the Born charges and the vibrations at Γ", "program": "dft", "known_error": "In our tests on six simple semiconductors and halides, the electrons' coupling lay within 20% of the value that follows from measurements in five (listed by Devreese, arXiv:cond-mat/0004497) and was half of it in CuCl (whose measured phonon we took from memory), and holes, edges of d or f bands and compounds of Pb, Bi or Po weren't tested."}, "notes": ["Masses are in electron masses, at the polar phonons' energy from each band edge, and α is the Fröhlich coupling. The model leaves out short-range forces, which can trap a carrier whatever its α.", "Here k is in the reciprocal vectors of the cell that is given.", "The remaining notes are on the crystal's structure and ground state.", "The gap in r²SCAN is typically 20 to 30% too narrow, by our tests."], "caution": "Some of these results are doubtful; see the notes after them.", "structure": {"origin_choice": 2, "cell": {"a": 8.412, "b": 12.119, "c": 15.658}, "sites": [["K", "16f", 0.125, 0.2728, 0.125], ["C", "16g", 0.125, 0.125, 0.5305], ["C", "32h", 0.0267, 0.3699, 0.922], ["O", "16g", 0.125, 0.125, 0.4513], ["O", "32h", 0.0953, 0.3613, 0.2891]], "relaxed_in": "r²SCAN", "starting_structure": "a measured one from the Crystallography Open Database"}, "values": {"electron_frohlich_coupling": 6.45, "electron_polaron_binding_meV": null, "electron_polaron_mass_m_e": null, "hole_frohlich_coupling": null, "hole_polaron_binding_meV": null, "hole_polaron_mass_m_e": null, "mean_longitudinal_polar_phonon_meV": 35}, "ground_state": {"method": "r²SCAN", "program": "dft", "energy_above_hull_meV_per_atom": 264, "magnetic_order": "none"}, "notes_on_the_results": {"notes": ["ε∞ is 3.24 and ε₀ is 5.91, and 1/ε∞ − 1/ε₀, as a mean over directions, is 0.145. The longitudinal polar modes that screen most lie between 8 and 198 meV. One mean stands for them only roughly.", "Electrons, at a point near k = (0, 0.69, 0): the conductivity mass is 3.4, and α uses ⟨√m⟩² = 3.7. Summed over the polar modes, α is 6.45, and with a mean phonon of 34 meV the length √(ħ/2mω) is 5.5 Å. The polaron is bound by 248 meV, and its mass is 31. By direction and band, the masses run from about 2.6 to 8.5 or more, so one mass stands for them only roughly. The polaron's binding and mass count as no value, since so strongly coupled a carrier may well trap itself and hop, which a large polaron's model doesn't describe.", "Holes, at a point near k = (0.47, 0, 0): the conductivity mass is 3.5, and α uses ⟨√m⟩² = 3.6. Summed over the polar modes, α is 6.19, and with a mean phonon of 34 meV the length √(ħ/2mω) is 5.6 Å. The polaron is bound by 240 meV, and its mass is 27. The polaron's binding and mass are unsure, since so strongly coupled a carrier may well trap itself and hop, which a large polaron's model doesn't describe. None of these numbers for the holes counts as a value, since in r²SCAN another valley at a point near k = (0, 0, 0.6), or a flat stretch of the band, lies within 0.05 eV of their edge, and the model leaves that out.", "With so narrow a calculated gap, ε∞ and a light band's mass can be far off, and the polarons' values with them."]}, "run_times": {"this_property": ["r²SCAN DFPT Γ-point phonons, permittivity and Born charges with their ground state (28 atoms, 75 k-points, further k-points of its own for the field's response): 74 s on 16 vCPUs (AMD EPYC).", "r²SCAN single point with band energies, 2 runs (28 atoms, 3×3×3 k-mesh, bands at 99 k-points): 15 to 17 s each on 16 vCPUs (AMD EPYC).", "r²SCAN single point with band energies, 5 runs (28 atoms, 3×3×3 k-mesh): from 6 s (bands at 1 k-point) to 9 s (bands at 7 k-points) on 4 vCPUs (AMD EPYC), summing to 39 s.", "Together these used 31 vCPU-minutes."]}}